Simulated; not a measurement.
{"formula": "Sn5W8O22", "space_group": "P6_3/m", "property": "point defect", "of": {"defect": "Sn vacancy", "site": ["Sn", "4f", "1/3", "2/3", 0.0681]}, "method": {"name": "HSE06 supercell at one k-point, with the atoms held where r²SCAN left them after a search in PBEsol, and corrected for its size", "program": "VASP 6.6.1, with our DFT code for the band gap and the permittivities, and pydefect 0.10.1 for the correction"}, "notes": ["The remaining notes are on the crystal's structure and ground state.", "The gap in r²SCAN is typically 20 to 30% too narrow, by our tests."], "caution": "Some of these results are doubtful; see the notes after them.", "values": {"host_band_gap_eV": 2.36, "stable_charges": null, "transition_levels": [{"charges": "+2/-2", "above_valence_band_eV": null, "below_conduction_band_eV": null}]}, "structure": {"cell": {"a": 7.735, "c": 18.634}, "sites": [["Sn", "4f", "1/3", "2/3", 0.0681], ["Sn", "6h", 0.1153, 0.3109, 0.25], ["W", "4f", "1/3", "2/3", 0.6702], ["W", "12i", 0.0561, 0.2225, 0.5599], ["O", "2a", 0, 0, 0.25], ["O", "6h", 0.4656, 0.1657, 0.25], ["O", "12i", 0.0563, 0.2334, 0.1224], ["O", "12i", 0.1219, 0.465, 0.6246], ["O", "12i", 0.1336, 0.72, 0.0029]], "relaxed_in": "r²SCAN", "starting_structure": "a calculated one from the Open Quantum Materials Database"}, "ground_state": {"method": "r²SCAN", "program": "our DFT code", "energy_above_hull_meV_per_atom": 6, "magnetic_order": "none"}, "notes_on_the_results": {"notes": ["Charges from +2 to −2 were calculated, in a supercell of 210 atoms whose images lie 13.4 Å apart. There, at one mean-value k-point, away from Γ, VASP relaxed 14 defect structures with PBEsol, and then, with r²SCAN, the best at each charge that the defect held. A relaxation stops, often at its first step in the second functional, once it is predicted to gain under 4 meV more in the first or 8 meV in the second, and that gain is counted. One that runs out of steps may have up to 50 meV left. The size correction (after Kumagai and Oba) uses a static permittivity of 16 to 25 by axis. Of two sites it is on the one that is lowest at a charge of 0, by 0.64 eV in PBEsol. Its other charges were started only there, and on another site its levels may differ.", "VASP then ran HSE06 on three of the defect's structures and on the perfect cell, with the atoms held. Those are the states that were stable in r²SCAN or might become so, and the hybrid hasn't tested any other charge. The valence-band top is the perfect cell's highest level, moved by r²SCAN's step from its k-point to the true top, and the gap of 2.4 eV is HSE06's by our DFT code. These values leave out spin–orbit coupling, which narrows the ground state's gap by 0.07 eV.", "As the Fermi level rises through the gap, the defect's charge seems to go from +2 to −2. (+2/−2) isn't settled: at a charge of 0, a further hole may well be held like the one before it, but this method can't show by how much. The charge of +2 may not be stable at all, since the state at a charge of −1 may lie lower.", "Counting from the valence-band top, the study from r²SCAN's energies, in the same gap, has (+2/−2) unsettled at 0.42 eV. Not all of that study's levels are settled.", "At a charge of −2, its 3 nearest O (at first 2.16 Å away) move about 0.1 Å outwards. At a charge of +2, its 3 nearest O (at first 2.16 Å away) move about 0.15 Å outwards.", "These further numbers aren't settled. By HSE06's own states, at +2, +1 and −2, (+2/−2) lies 0.36 eV above the valence-band top.", "The study in r²SCAN has these doubts, which the hybrid hasn't tested. Two or more of the vacancy's holes can bond the anions around it in many ways, and the search began from few of those. In our tests on cations' vacancies a wider one lowered some states by over 1 eV, and changed the stable charges of 25 of 38, mostly by adding a positive one low in the gap. So at the charges that hold that many holes the energy may be too high, and a stable charge or a level may be missing or wrong."], "on_the_method": {"known_error": "This sort of defect wasn't checked systematically, but donors' levels deeper than 0.1 eV were 0.3 eV from measured ones on average, and anion vacancies' 0.5 eV."}}, "run_times": {"this_property": ["Our DFT code, HSE06 single point with band energies (70 atoms, 9 k-points, bands at 1 k-point): 3.8 min on 32 vCPUs (AMD EPYC).", "Our DFT code, r²SCAN single point with band energies (70 atoms, 32 k-points, bands at 4 k-points): 19 s on 16 vCPUs (AMD EPYC).", "Our DFT code, r²SCAN DFPT Γ-point phonons, permittivity and Born charges with their ground state (70 atoms, 32 k-points, further k-points of its own for the field's response): 17 min on 16 vCPUs (AMD EPYC).", "pydefect, finite-size charge corrections, 16 runs: 2 to 4 s each on 4 vCPUs, summing to 48 s.", "Its runs, timed or not, include those on the perfect crystal, and the semilocal search for the defect's structures."]}}